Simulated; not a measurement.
{"formula": "CoHf3Se6", "space_group": "R-3", "property": "orbital make-up of the electronic states", "method": {"name": "r²SCAN, with Löwdin's projections of the states", "program": "our DFT code", "known_error": "In our tests on 61 crystals, our DFT code and VASP agreed within 0.05 eV on a centre and 1 point on a share nine times in ten, but another choice of orbitals often changes a share by 10 to 60% of itself, and typically moves a centre by 0.1 eV, or by 0.3 for an early metal's d and 0.7 for a metal's p."}, "notes": ["Our DFT code projects the states on free atoms' orbitals, made orthogonal by Löwdin's method, and our own script averages over energy, so counts and shares are approximate.", "A shell's centre is the mean energy of the middle 80% of its filled states, over all its element's atoms, and its marks are the means around their 10% and 90% points. Its count includes its share of the bonds, so a formally empty shell has one too.", "Energies are from the Fermi level, and states are counted down to −12 eV, or −17 for Hf 5d and Se 4p. A shell may have gaps between its marks, so its centre is a mean and needn't be a level. Weight in a distant band can pull a mark far out, and the centre too.", "Densities of states are of both spins, and are converged to about 5%, except beside narrow peaks and in dips. Those at the Fermi level are averaged over about 0.1 eV, so beside a steep edge they take in its tail.", "The rest of the states lies in shells that aren't named, such as most elements' outer s, or in no orbital, as between the atoms. Most metals' empty p shells aren't projected on, so their neighbours' counts and shares take in part of that weight.", "These states are calculated without spin–orbit coupling, which would split Hf 5d and Se 4p.", "The remaining notes are on the crystal's structure and ground state.", "Without a U, r²SCAN can turn an insulating sulfide or selenide with moments into a metal, as r²SCAN did GaV₄S₈ in our tests, though most such metals had no gap in HSE06 either.", "r²SCAN can give a metal moments that are too large, or that the real one lacks, and can choose the wrong order.", "r²SCAN puts the magnetic metals Cr, Fe and Co too low in energy beside many of their compounds, so this crystal's energy above the hull may be too high."], "caution": "The crystal's structure or ground state is in some doubt; see the notes after the results.", "structure": {"cell": {"a": 6.459, "c": 18.339}, "sites": [["Co", "3a", 0, 0, 0], ["Hf", "3b", 0, 0, 0.5], ["Hf", "6c", 0, 0, 0.1664], ["Se", "18f", -0.0001, 0.3325, 0.4129]], "relaxed_in": "r²SCAN", "starting_structure": "a guess, made by putting other elements into a known structure and scaling its cell"}, "values": {"filled_shells": {"Co 3d": {"electrons_per_atom": 7.8, "centre_eV": -2.15, "lower_mark_eV": -4.5, "upper_mark_eV": -1.0}, "Hf 5d": {"electrons_per_atom": 2.8, "centre_eV": null, "lower_mark_eV": null, "upper_mark_eV": -1.1}, "Se 4p": {"electrons_per_atom": 4.5, "centre_eV": -4.12, "lower_mark_eV": -6.0, "upper_mark_eV": -2.2}}, "states_at_the_fermi_level_per_eV_per_atom": 0.35, "mean_states_per_eV_per_atom_in_ranges_from_the_fermi_level": {"−1.5 to 0 eV": 0.3, "−0.3 to 0 eV": 0.25, "0 to 0.3 eV": 0.36, "0 to 1.5 eV": 0.5}, "shares_at_the_fermi_level_percent": {"Hf 5d": 68, "Se 4p": 16, "Co 3d": 9, "the rest": 7}, "states_at_the_fermi_level_per_eV_per_atom_of_its_element": {"Co 3d": 0.3, "Hf 5d": 0.78, "Se 4p": 0.094}}, "ground_state": {"method": "r²SCAN", "program": "our DFT code", "energy_above_hull_meV_per_atom": 89, "magnetic_order": "antiferromagnetic", "kind_of_order_is_decided_in_this_method": false}, "notes_on_the_results": {"notes": ["Part of Hf 5d lies far down, among the s bands, which pull its lower mark down to −11.3 eV, and can pull its centre too, which comes out at −4.38 eV, so neither is given as a value.", "Within 1.5 eV of the Fermi level the density of states, per eV and atom and averaged over about 0.1 eV, is highest (1.02) at −1.05 eV. It stays above half of that from −1.23 to −0.93 eV. Unaveraged, it is under 0.002, as in a gap or a very light band, from about −0.92 to −0.57 eV.", "The remaining notes are on the crystal's structure and ground state.", "The magnetic order is undecided, since the lowest states are too close to rank with confidence."]}, "run_times": {"this_property": ["Our DFT code, r²SCAN single point with density of states (20 atoms, 144 k-points, 792-point k-mesh for the density of states, spin-polarised): 9.0 min on 16 vCPUs (Intel Xeon)."]}}